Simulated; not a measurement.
{"formula": "Tb3CuGeSe7", "space_group": "P6_3", "property": "Bader charges", "method": {"name": "r²SCAN, with Bader's analysis of the density", "program": "our DFT code", "known_error": "In our tests on ten compounds of lanthanides with 4f in the core, our DFT code's charge on the lanthanide was 0.03 to 0.08 e higher than VASP's, and no other element's differed by more."}, "notes": ["Sites are numbered by element in the order of the structure's list, and are given only where an element's atoms differ by 0.05 e or more.", "A Bader charge is not an oxidation state: in a salt it's usually smaller, and in an alloy it also counts how the atoms share the space.", "Our own script averages the atoms' charges, and gives any maximum of the density on a bond between two like atoms of a non-metal or metalloid to those atoms.", "The remaining notes are on the crystal's structure and ground state.", "Tb is calculated as trivalent, with its 4f electrons held in the core, so their moment and levels are left out. Its PAW file is pslibrary's, regenerated with an added f projector that was set by agreement with VASP.", "r²SCAN puts Cu's and Ag's filled d levels too high, so such a compound's gap is typically 0.6 to 1.1 eV too narrow, and can close."], "structure": {"cell": {"a": 10.293, "c": 6.146}, "sites": [["Tb", "6c", 0.1385, 0.3569, 0], ["Cu", "2a", 0, 0, 0.4357], ["Ge", "2b", "1/3", "2/3", 0.5837], ["Se", "2b", "1/3", "2/3", 0.2032], ["Se", "6c", 0.0942, 0.5737, 0.7458], ["Se", "6c", 0.1042, 0.2609, 0.4549]], "relaxed_in": "r²SCAN", "starting_structure": "a calculated one from the Materials Project"}, "values": {"mean_charges_e": {"Tb": 1.9, "Cu": 0.27, "Ge": 1.03, "Se": -1.0}, "charges_of_unlike_sites_e": {"Se1": -0.92, "Se2": -0.91, "Se3": -1.12}, "mean_basin_volumes_Å3": {"Tb": 17.1, "Cu": 14.4, "Ge": 14.3, "Se": 28.9}}, "ground_state": {"method": "r²SCAN", "program": "our DFT code", "energy_above_hull_meV_per_atom": 0, "magnetic_order_without_4f_moments": "none"}, "run_times": {"this_property": ["Our DFT code, r²SCAN single point with Bader charges (24 atoms, 96 k-points): 38 s on 16 vCPUs (AMD EPYC)."]}}